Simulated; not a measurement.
{"formula": "CrFeNi3", "space_group": "C2/m", "property": "Bader charges", "method": {"name": "r²SCAN, with Bader's analysis of the density", "program": "our DFT code", "known_error": "In our tests on over 100 crystals, our DFT code's and VASP's mean charges of an element differed by 0.01 e in the median, and by about 0.3 e at most, in perchlorates, where our DFT code's match a calculation with all the electrons."}, "notes": ["Sites are numbered by element in the order of the structure's list, and are given only where an element's atoms differ by 0.05 e or more.", "A Bader charge is not an oxidation state: in a salt it's usually smaller, and in an alloy it also counts how the atoms share the space.", "Our own script averages the atoms' charges, and gives any maximum of the density on a bond between two like atoms of a non-metal or metalloid to those atoms.", "Electrons between the atoms, as in an electride, count as an atom's unless the density has a maximum there.", "The remaining notes are on the crystal's structure and ground state.", "r²SCAN puts the magnetic metals Cr, Fe and Co too low in energy beside many of their compounds, so one that has been made can seem unstable, most of all where that element is among its competing phases.", "r²SCAN can give a metal moments that are too large, or that the real one lacks, and can choose the wrong order."], "structure": {"cell": {"a": 7.984, "b": 3.559, "c": 7.978, "beta": 89.78}, "sites": [["Cr", "4i", 0.1518, 0, 0.4464], ["Fe", "4i", 0.3535, 0, 0.0559], ["Ni", "4i", 0.0532, 0, 0.146], ["Ni", "4i", 0.2446, 0, 0.7575], ["Ni", "4i", 0.4532, 0, 0.3435]], "relaxed_in": "r²SCAN", "starting_structure": "a calculated one from the Alexandria database"}, "values": {"mean_charges_e": {"Cr": 0.61, "Fe": 0.38, "Ni": -0.33}, "charges_of_unlike_sites_e": {"Ni1": -0.29, "Ni2": -0.32, "Ni3": -0.39}, "mean_basin_volumes_Å3": {"Cr": 10.6, "Fe": 10.5, "Ni": 11.8}}, "ground_state": {"method": "r²SCAN", "program": "our DFT code", "energy_above_hull_meV_per_atom": 125, "magnetic_order": "antiferromagnetic"}, "run_times": {"this_property": ["Our DFT code, r²SCAN single point with Bader charges (20 atoms, 432 k-points, spin-polarised): 70 s on 16 vCPUs (AMD EPYC)."]}}